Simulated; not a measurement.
{"formula": "PbYbBr4", "space_group": "P2/m", "property": "refractive index and optical absorption", "method": {"name": "r²SCAN with spin–orbit coupling, by independent particles, with the shift that would give HSE06's gap without the coupling, and without excitons, local fields or phonons", "program": "dft"}, "notes": ["Optical spectrum by independent particles, in the DFT code with r²SCAN and spin–orbit coupling, on the structure that r²SCAN+rVV10 relaxed, without excitons, local fields or phonons. Each transition is smeared by 0.1 eV, which limits how well an onset is placed.", "The remaining notes are on the crystal's structure and ground state.", "r²SCAN binds trivalent Yb too weakly, by about 0.6 eV for each Yb atom beyond its usual error, and divalent YbCl₂ by 0.4, in our tests against measurement.", "r²SCAN puts ytterbium's filled 4f states too high, so the real gap may be much wider than r²SCAN's.", "With spin–orbit coupling a gap in r²SCAN+rVV10 is usually too narrow, so it needn't be nearer the real one than the gap without."], "caution": "Some of these results are doubtful; see the notes after them.", "structure": {"cell": {"a": 6.272, "b": 4.252, "c": 7.491, "beta": 90.73}, "sites": [["Pb", "1a", 0, 0, 0], ["Yb", "1f", 0, 0.5, 0.5], ["Br", "2m", 0.253, 0, 0.3484], ["Br", "2n", 0.2649, 0.5, 0.8175]], "relaxed_in": "r²SCAN+rVV10", "starting_structure": "a calculated one from the Open Quantum Materials Database"}, "values": {"refractive_index_at_589_nm": null, "onset_of_direct_absorption_at_1_per_μm_eV": null}, "ground_state": {"method": "r²SCAN+rVV10", "program": "dft", "energy_above_hull_meV_per_atom": 41, "magnetic_order": "none"}, "notes_on_the_results": {"notes": ["Since the unshifted direct gap with the coupling is so narrow, none of the figures in these notes is given as a value.", "Every transition is moved up by 1.87 eV, which without the coupling would make the least direct gap 2.28 eV, as in HSE06. The coupling narrows r²SCAN's least direct gap by 0.37 eV, to 0.04 eV, which the shift makes 1.91 eV. The band gap is taken as 1.91 eV too, since the change in r²SCAN's would leave the one in HSE06 at 1.92 eV, above that direct gap.", "Averaged over polarisations, absorption reaches 1 per μm (10⁴ cm⁻¹) at 1.91 eV, which is at the band gap of 1.91 eV, and 10 per μm at 1.91 eV. At 589 nm (2.10 eV) it is 49 per μm. The value at 589 nm is rough: near that height above the edge, a sum on this k-mesh without the coupling is up to 40% off the converged absorption. The absorption that is given below without the coupling is the converged one.", "Up to 9 eV, the mean ε₂, smoothed by 0.1 eV, has 5 peaks, of which the lowest in energy and the most prominent are 10 at 2.1 eV, 3.5 at 5.6 eV, 4.8 at 6.6 eV and 6.0 at 7.8 eV.", "With the ions held, the mean permittivity is 5.21 in the static limit, for a long-wave index of 2.28 and a birefringence of 0.406. At 589 nm the mean refractive index is 2.88 (1.52 at 10° from a, 3.35 along b and 3.38 nearly perpendicular to the ab plane), with a birefringence of 1.858. That photon's energy lies above the direct gap, so the index there is the real part of a complex one, and can change fast with the wavelength. The mean index doesn't rise from 656 nm to 486, where it is 3.62 and 0.60, so it has no Abbe number.", "Sunlight (AM1.5G) offers 16.8 mA/cm² above the band gap of 1.91 eV, of which a film 500 nm thick on a mirror, with no reflection at its front, absorbs 12.9. With only the radiative loss of a perfect absorber with that gap, the film's efficiency would be 19.1%.", "Without the coupling, by the same functional and shift, absorption would reach 1 per μm at 2.36 eV, which is 0.09 eV above its band gap of 2.27 eV; the index at 589 nm would be 2.11; the film's efficiency would be 15.0%.", "Local fields would lower the index and the absorption most for light polarised perpendicular to its layers. The shift exceeds the unshifted direct gap with the coupling, so the strength of the absorption near the edge is uncertain. With the coupling the unshifted direct gap is under 0.15 eV. In this sum one k-point at so narrow a gap stands for its whole cell of the mesh, or is missed, so the absorption near the edge and the permittivity can be out several times over. r²SCAN misplaces the f levels of Yb, so the transitions from or to them are unreliable.", "The remaining notes are on the crystal's structure and ground state.", "Spin–orbit coupling takes the ground state's density of states at the Fermi level from 0.00 to 2.36 per eV per atom."], "on_the_method": {"known_error": "Our tests don't cover a spectrum that fails its checks."}}, "run_times": {"this_property": ["r²SCAN single point, 2 runs (6 atoms): 7 s (48 k-points) and 15 s (180 k-points) on 4 vCPUs (Intel Xeon).", "r²SCAN single point with band energies (6 atoms, 120 k-points, bands at 192 k-points): 9 s on 16 vCPUs (Intel Xeon).", "r²SCAN single point with band energies (6 atoms, 120 k-points, bands at 21 k-points): 11 s on 4 vCPUs (Intel Xeon).", "HSE06 single point with band energies (6 atoms, 105 k-points, bands at 10 k-points): 3.0 min on 16 vCPUs (Intel Xeon).", "r²SCAN+SOC single point with band energies (6 atoms, 80 k-points, with a search for the band edges over many further k-points): 13 s on 16 vCPUs (Intel Xeon).", "r²SCAN+SOC ground state and band symmetries (6 atoms, 96 k-points): 98 s on 16 vCPUs (Intel Xeon).", "r²SCAN+SOC single point with independent-particle optics (6 atoms, 300 k-points, 2,400-point k-mesh for the optics, 80 empty bands): 23 min on 16 vCPUs (Intel Xeon).", "r²SCAN single point with independent-particle optics (6 atoms, 300 k-points, 2,400-point k-mesh for the optics, 73 bands): 47 s on 16 vCPUs (Intel Xeon).", "r²SCAN single point with independent-particle optics (6 atoms, 168 k-points, 84-point k-mesh for the optics, 73 bands, k·p interpolation between the k-points): 43 s on 4 vCPUs (Intel Xeon).", "Together these used 7.6 vCPU-hours."]}}